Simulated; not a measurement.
{"formula": "Ba2BiSb2", "space_group": "Immm", "property": "electron–phonon coupling and superconductivity", "method": {"name": "An attempt at harmonic phonons and their coupling to the electrons by linear response in r²SCAN, without spin–orbit coupling", "program": "dft", "known_error": "In our tests, several metals that have been made had an imaginary phonon in PBEsol, and of the 48 that didn't, three had one in r²SCAN."}, "notes": ["The second relaxation and the linear response have no dispersion forces."], "structure": {"cell": {"a": 4.771, "b": 7.622, "c": 10.057}, "sites": [["Ba", "4i", 0, 0, 0.2796], ["Bi", "2b", 0, 0.5, 0.5], ["Sb", "4g", 0, 0.2982, 0]], "relaxed_in": "r²SCAN+rVV10", "starting_structure": "a measured one from the Crystallography Open Database"}, "values": {"electron_phonon_coupling_lambda": null, "superconducting_temperature_K": null}, "ground_state": {"method": "r²SCAN+rVV10", "program": "dft", "energy_above_hull_meV_per_atom": 0, "magnetic_order": "none"}, "notes_on_the_results": {"notes": ["No value is given. In r²SCAN it has an imaginary harmonic phonon, of 6.7i meV at q = (0.5, 0, 0) in the reciprocal axes of the cell that is given. The crystal may distort, or be held by its atoms' own motion, or the functional may be wrong. In that phonon, Sb has 50% of the atoms' mean square displacement and Bi 41%. That displacement is 49% along b and 47% along a. Of the mean square motion between Sb and its nearest neighbours (Bi and Sb), 99% is along the bonds and the rest across them. For the linear response, the crystal was first relaxed again in r²SCAN, where its volume is 2.0% larger. Spin–orbit coupling is left out, which may matter with Bi."]}, "run_times": {"this_property": ["r²SCAN single point (5 atoms, 45 k-points): 6 s on 4 vCPUs (AMD EPYC).", "r²SCAN relaxation (5 atoms, 256 k-points, 5 steps): 17 s on 4 vCPUs (AMD EPYC).", "r²SCAN relaxation (5 atoms, 540 k-points, 3 steps): 9 s on 16 vCPUs (AMD EPYC).", "r²SCAN DFPT electron–phonon coupling with its ground state, Boltzmann resistivity and Eliashberg equations, stopped early after an imaginary phonon (5 atoms, 432 k-points, 16-point q-mesh): 2.3 min on 60 vCPUs (AMD EPYC).", "Together these used 2.4 vCPU-hours."]}}